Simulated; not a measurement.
{"formula": "C14H10BrF3O4", "space_group": "P-1", "property": "Bader charges", "method": {"name": "r²SCAN+rVV10, with Bader's analysis of the density", "program": "our DFT code", "known_error": "In our tests on over 100 crystals, our DFT code's and VASP's mean charges of an element differed by 0.01 e in the median, and by about 0.3 e at most, in perchlorates, where our DFT code's match a calculation with all the electrons."}, "notes": ["Sites are numbered by element in the order of the structure's list, and are given only where an element's atoms differ by 0.05 e or more.", "A Bader charge is not an oxidation state: in a salt it's usually smaller, and in an alloy it also counts how the atoms share the space.", "Our own script averages the atoms' charges, and gives any maximum of the density on a bond between two like atoms of a non-metal or metalloid to those atoms.", "The remaining notes are on the crystal's structure and ground state.", "In a crystal of molecules, the gap in r²SCAN+rVV10 was typically 35 to 45% narrower than by G₀W₀ in our tests."], "values": {"mean_charges_e": {"C": 0.44, "H": 0.08, "O": -1.19, "Br": -0.17, "F": -0.68}, "charges_of_unlike_sites_e": {"C1": -0.01, "C2": -0.01, "C3": 0.04, "C4": 0.03, "C5": 0.03, "C6": 1.87, "C7": 0.47, "C8": 0.49, "C9": 0.0, "C10": 1.56, "C11": 0.05, "C12": -0.01, "C13": 0.04, "C14": 1.65, "H1": 0.14, "H2": 0.11, "H3": 0.09, "H4": 0.05, "H5": 0.06, "H6": 0.05, "H7": 0.04, "H8": 0.14, "H9": 0.04, "H10": 0.06, "O1": -1.18, "O2": -1.16, "O3": -1.21, "O4": -1.21}, "mean_basin_volumes_Å3": {"C": 8.5, "H": 6.3, "O": 16.0, "Br": 36.5, "F": 14.7}}, "structure": {"cell": {"a": 6.015, "b": 10.761, "c": 10.837, "alpha": 101.81, "beta": 92.75, "gamma": 105.39}, "sites": [["C", "2i", 0.001, 0.1168, 0.271], ["C", "2i", 0.0303, 0.7419, 0.8854], ["C", "2i", 0.0424, 0.3003, 0.0076], ["C", "2i", 0.0564, 0.164, 0.1586], ["C", "2i", 0.0876, 0.0223, 0.3026], ["C", "2i", 0.1442, 0.8206, 0.6402], ["C", "2i", 0.204, 0.2485, 0.9435], ["C", "2i", 0.2143, 0.1119, 0.0879], ["C", "2i", 0.2109, 0.5897, 0.3161], ["C", "2i", 0.2432, 0.9674, 0.2262], ["C", "2i", 0.292, 0.1543, 0.9812], ["C", "2i", 0.3866, 0.2689, 0.5916], ["C", "2i", 0.4667, 0.6221, 0.3019], ["C", "2i", 0.4881, 0.3572, 0.8303], ["H", "2i", -0.026, 0.3713, 0.9726], ["H", "2i", 0.049, 0.9856, 0.387], ["H", "2i", 0.1561, 0.7014, 0.8357], ["H", "2i", 0.111, 0.511, 0.2382], ["H", "2i", 0.1552, 0.6784, 0.3156], ["H", "2i", 0.1786, 0.5605, 0.4055], ["H", "2i", 0.2025, 0.2527, 0.6009], ["H", "2i", 0.4162, 0.1144, 0.9291], ["H", "2i", 0.4224, 0.2949, 0.501], ["H", "2i", 0.4339, 0.178, 0.5943], ["O", "2i", 0.2643, 0.286, 0.832], ["O", "2i", 0.2984, 0.016, 0.1203], ["O", "2i", 0.3329, 0.8847, 0.248], ["O", "2i", 0.3726, 0.6019, 0.0776], ["Br", "2i", 0.4329, 0.5426, 0.6973], ["F", "2i", 0.0347, 0.6921, 0.5924], ["F", "2i", 0.1895, 0.8786, 0.5421], ["F", "2i", 0.3507, 0.8261, 0.6986]], "relaxed_in": "r²SCAN+rVV10", "starting_structure": "a measured one from the Crystallography Open Database"}, "ground_state": {"method": "r²SCAN+rVV10", "program": "our DFT code", "energy_above_hull_meV_per_atom": 256, "magnetic_order": "none"}, "notes_on_the_results": {"notes": ["The remaining notes are on the crystal's structure and ground state.", "Its volume ends 8% smaller than in the measured structure from which it began. The calculation leaves out thermal and zero-point expansion."]}, "run_times": {"this_property": ["Our DFT code, r²SCAN+rVV10 single point with Bader charges (64 atoms, 60 k-points): 39 s on 16 vCPUs (AMD EPYC)."]}}